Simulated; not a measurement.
{"formula": "Bi4Se3S3", "space_group": "Pmc2_1", "property": "infrared spectrum", "method": {"name": "r²SCAN+rVV10, from the harmonic vibrations at Γ and the Born charges, with the response to a field in r²SCAN", "program": "dft", "known_error": "In our tests of r²SCAN on 200 measured infrared and Raman lines of 41 crystals, half of the frequencies were within 1.6% and nine in ten within 7%, soft ones worst, but no intensity was compared with a measurement."}, "notes": ["By symmetry, the optical modes are 10A2, seen in Raman spectra alone; and 19A1 + 9B1 + 19B2, seen in both Raman and infrared spectra.", "Only a few kinds of bond are examined in naming a mode's motion, so it may also stretch others.", "The lines are at their harmonic, transverse frequencies. Stability away from Γ wasn't calculated. Intensities are areas, averaged over directions and for a mole of the formula as it's written. A relative one has the largest as 100, and is null where symmetry forbids the line. Brackets give the direction of the field that is absorbed. Only the main shares of the kinetic energy are given.", "r²SCAN can greatly overstate the polar distortion of a salt of Pb or Bi, and the frequencies and the static permittivity may then be well off.", "The values leave out spin–orbit coupling.", "The remaining notes are on the crystal's structure and ground state.", "Without spin–orbit coupling, the gap in r²SCAN+rVV10 of a compound of Pb, Bi or Po can be far wider than the real one, as it is in PbTe and Bi₂Te₃.", "With spin–orbit coupling a gap in r²SCAN+rVV10 is usually too narrow, so it needn't be nearer the real one than the gap without."], "caution": "Some of these results are doubtful; see the notes after them.", "structure": {"cell": {"a": 4.062, "b": 11.312, "c": 11.572}, "sites": [["Bi", "2a", 0, 0.0877, 0], ["Bi", "2a", 0, 0.2911, 0.3265], ["Bi", "2b", 0.5, 0.2114, 0.6505], ["Bi", "2b", 0.5, 0.4215, 0.9702], ["Se", "2a", 0, 0.0469, 0.7099], ["Se", "2a", 0, 0.3846, 0.5433], ["Se", "2b", 0.5, 0.1177, 0.4337], ["S", "2a", 0, 0.3075, 0.8651], ["S", "2b", 0.5, 0.1991, 0.1063], ["S", "2b", 0.5, 0.4456, 0.2738]], "relaxed_in": "r²SCAN+rVV10", "starting_structure": "a calculated one from the Materials Project"}, "values": {"infrared_active_lines": 47, "strongest_line_cm-1": 80, "its_intensity_km_per_mol": 1781, "total_intensity_km_per_mol": 7061, "highest_polar_longitudinal_frequency_cm-1": 280, "lines": [{"frequency_cm-1": 17, "symmetry": "A2", "relative_intensity": null, "raman_active": true, "kinetic_energy": "Bi 77%, Se 16%"}, {"frequency_cm-1": 27, "symmetry": "A1 (∥ c)", "relative_intensity": 0, "raman_active": true, "kinetic_energy": "Bi 89%"}, {"frequency_cm-1": 32, "symmetry": "B2 (∥ b)", "relative_intensity": 0, "raman_active": true, "kinetic_energy": "Bi 88%"}, {"frequency_cm-1": 33, "symmetry": "B1 (∥ a)", "relative_intensity": 1, "raman_active": true, "kinetic_energy": "Bi 94%"}, {"frequency_cm-1": 36, "symmetry": "A2", "relative_intensity": null, "raman_active": true, "kinetic_energy": "Bi 93%"}, {"frequency_cm-1": 39, "symmetry": "A1 (∥ c)", "relative_intensity": 0, "raman_active": true, "kinetic_energy": "Bi 91%"}, {"frequency_cm-1": 42, "symmetry": "B2 (∥ b)", "relative_intensity": 0, "raman_active": true, "kinetic_energy": "Bi 81%, Se 18%"}, {"frequency_cm-1": 46, "symmetry": "B1 (∥ a)", "relative_intensity": 5, "raman_active": true, "kinetic_energy": "Bi 93%"}, {"frequency_cm-1": 46, "symmetry": "A2", "relative_intensity": null, "raman_active": true, "kinetic_energy": "Bi 94%"}, {"frequency_cm-1": 50, "symmetry": "B2 (∥ b)", "relative_intensity": 24, "raman_active": true, "kinetic_energy": "Bi 72%, Se 20%"}, {"frequency_cm-1": 52, "symmetry": "B1 (∥ a)", "relative_intensity": 0, "raman_active": true, "kinetic_energy": "Bi 94%"}, {"frequency_cm-1": 52, "symmetry": "A1 (∥ c)", "relative_intensity": 0, "raman_active": true, "kinetic_energy": "Bi 85%"}, {"frequency_cm-1": 52, "symmetry": "A2", "relative_intensity": null, "raman_active": true, "kinetic_energy": "Bi 95%"}, {"frequency_cm-1": 54, "symmetry": "A1 (∥ c)", "relative_intensity": 1, "raman_active": true, "kinetic_energy": "Bi 77%, Se 18%"}, {"frequency_cm-1": 66, "symmetry": "A1 (∥ c)", "relative_intensity": 0, "raman_active": true, "kinetic_energy": "Bi 76%, Se 21%"}, {"frequency_cm-1": 68, "symmetry": "B2 (∥ b)", "relative_intensity": 39, "raman_active": true, "kinetic_energy": "Bi 71%, Se 20%", "motion": "stretches Bi–Se"}, {"frequency_cm-1": 71, "symmetry": "A1 (∥ c)", "relative_intensity": 0, "raman_active": true, "kinetic_energy": "Bi 73%, Se 18%", "motion": "stretches Bi–Se"}, {"frequency_cm-1": 72, "symmetry": "B2 (∥ b)", "relative_intensity": 0, "raman_active": true, "kinetic_energy": "Bi 81%, Se 19%"}, {"frequency_cm-1": 79, "symmetry": "B2 (∥ b)", "relative_intensity": 2, "raman_active": true, "kinetic_energy": "Bi 79%"}, {"frequency_cm-1": 80, "symmetry": "B1 (∥ a)", "relative_intensity": 100, "raman_active": true, "kinetic_energy": "Se 67%, Bi 27%", "motion": "stretches Bi–Se"}, {"frequency_cm-1": 88, "symmetry": "A2", "relative_intensity": null, "raman_active": true, "kinetic_energy": "Se 75%, Bi 20%", "motion": "stretches Bi–Se"}, {"frequency_cm-1": 93, "symmetry": "B2 (∥ b)", "relative_intensity": 6, "raman_active": true, "kinetic_energy": "Bi 76%, Se 18%"}, {"frequency_cm-1": 95, "symmetry": "A1 (∥ c)", "relative_intensity": 0, "raman_active": true, "kinetic_energy": "Bi 72%, Se 23%"}, {"frequency_cm-1": 101, "symmetry": "B2 (∥ b)", "relative_intensity": 57, "raman_active": true, "kinetic_energy": "Bi 46%, S 28%, Se 26%", "motion": "stretches Bi–Se"}, {"frequency_cm-1": 111, "symmetry": "B1 (∥ a)", "relative_intensity": 2, "raman_active": true, "kinetic_energy": "Se 95%", "motion": "stretches Bi–Se"}, {"frequency_cm-1": 114, "symmetry": "A1 (∥ c)", "relative_intensity": 0, "raman_active": true, "kinetic_energy": "Se 43%, Bi 31%, S 26%", "motion": "stretches Bi–Se"}, {"frequency_cm-1": 114, "symmetry": "A2", "relative_intensity": null, "raman_active": true, "kinetic_energy": "Se 96%", "motion": "stretches Bi–Se"}, {"frequency_cm-1": 125, "symmetry": "B2 (∥ b)", "relative_intensity": 0, "raman_active": true, "kinetic_energy": "Se 79%, Bi 19%", "motion": "stretches Bi–Se"}, {"frequency_cm-1": 126, "symmetry": "A1 (∥ c)", "relative_intensity": 1, "raman_active": true, "kinetic_energy": "Se 79%, Bi 19%", "motion": "stretches Bi–Se"}, {"frequency_cm-1": 135, "symmetry": "A2", "relative_intensity": null, "raman_active": true, "kinetic_energy": "Se 92%", "motion": "stretches Bi–Se"}, {"frequency_cm-1": 136, "symmetry": "B1 (∥ a)", "relative_intensity": 2, "raman_active": true, "kinetic_energy": "Se 92%", "motion": "stretches Bi–Se"}, {"frequency_cm-1": 141, "symmetry": "A1 (∥ c)", "relative_intensity": 9, "raman_active": true, "kinetic_energy": "Se 80%, Bi 15%", "motion": "stretches Bi–Se"}, {"frequency_cm-1": 151, "symmetry": "B2 (∥ b)", "relative_intensity": 2, "raman_active": true, "kinetic_energy": "Se 66%, S 21%", "motion": "stretches Bi–Se"}, {"frequency_cm-1": 152, "symmetry": "B2 (∥ b)", "relative_intensity": 0, "raman_active": true, "kinetic_energy": "Se 74%, Bi 18%", "motion": "stretches Bi–Se"}, {"frequency_cm-1": 153, "symmetry": "A1 (∥ c)", "relative_intensity": 2, "raman_active": true, "kinetic_energy": "Se 63%, S 24%", "motion": "stretches Bi–Se"}, {"frequency_cm-1": 169, "symmetry": "A1 (∥ c)", "relative_intensity": 22, "raman_active": true, "kinetic_energy": "Se 52%, S 30%, Bi 19%", "motion": "stretches Bi–Se"}, {"frequency_cm-1": 174, "symmetry": "A1 (∥ c)", "relative_intensity": 0, "raman_active": true, "kinetic_energy": "Se 75%, Bi 19%", "motion": "stretches Bi–Se"}, {"frequency_cm-1": 175, "symmetry": "B2 (∥ b)", "relative_intensity": 2, "raman_active": true, "kinetic_energy": "Se 67%, Bi 17%, S 16%", "motion": "stretches Bi–Se"}, {"frequency_cm-1": 179, "symmetry": "B2 (∥ b)", "relative_intensity": 0, "raman_active": true, "kinetic_energy": "Se 76%, Bi 22%", "motion": "stretches Bi–Se"}, {"frequency_cm-1": 184, "symmetry": "A1 (∥ c)", "relative_intensity": 0, "raman_active": true, "kinetic_energy": "S 52%, Se 36%"}, {"frequency_cm-1": 186, "symmetry": "B1 (∥ a)", "relative_intensity": 68, "raman_active": true, "kinetic_energy": "S 82%", "motion": "stretches Bi–S"}, {"frequency_cm-1": 188, "symmetry": "A2", "relative_intensity": null, "raman_active": true, "kinetic_energy": "S 85%", "motion": "stretches Bi–S"}, {"frequency_cm-1": 189, "symmetry": "B2 (∥ b)", "relative_intensity": 2, "raman_active": true, "kinetic_energy": "S 83%", "motion": "stretches Bi–S"}, {"frequency_cm-1": 190, "symmetry": "B2 (∥ b)", "relative_intensity": 4, "raman_active": true, "kinetic_energy": "Se 47%, S 41%", "motion": "stretches Bi–Se"}, {"frequency_cm-1": 192, "symmetry": "A1 (∥ c)", "relative_intensity": 1, "raman_active": true, "kinetic_energy": "S 60%, Se 31%", "motion": "stretches Bi–S and Bi–Se"}, {"frequency_cm-1": 197, "symmetry": "A2", "relative_intensity": null, "raman_active": true, "kinetic_energy": "S 96%", "motion": "stretches Bi–S"}, {"frequency_cm-1": 200, "symmetry": "B1 (∥ a)", "relative_intensity": 0, "raman_active": true, "kinetic_energy": "S 96%", "motion": "stretches Bi–S"}, {"frequency_cm-1": 209, "symmetry": "B1 (∥ a)", "relative_intensity": 0, "raman_active": true, "kinetic_energy": "S 94%", "motion": "stretches Bi–S"}, {"frequency_cm-1": 210, "symmetry": "A2", "relative_intensity": null, "raman_active": true, "kinetic_energy": "S 95%", "motion": "stretches Bi–S"}, {"frequency_cm-1": 224, "symmetry": "B2 (∥ b)", "relative_intensity": 17, "raman_active": true, "kinetic_energy": "S 83%", "motion": "stretches Bi–S"}, {"frequency_cm-1": 225, "symmetry": "A1 (∥ c)", "relative_intensity": 6, "raman_active": true, "kinetic_energy": "S 93%", "motion": "stretches Bi–S"}, {"frequency_cm-1": 234, "symmetry": "B2 (∥ b)", "relative_intensity": 1, "raman_active": true, "kinetic_energy": "S 92%", "motion": "stretches Bi–S"}, {"frequency_cm-1": 243, "symmetry": "A1 (∥ c)", "relative_intensity": 0, "raman_active": true, "kinetic_energy": "S 89%", "motion": "stretches Bi–S"}, {"frequency_cm-1": 249, "symmetry": "A1 (∥ c)", "relative_intensity": 1, "raman_active": true, "kinetic_energy": "S 90%", "motion": "stretches Bi–S"}, {"frequency_cm-1": 254, "symmetry": "B2 (∥ b)", "relative_intensity": 7, "raman_active": true, "kinetic_energy": "S 87%", "motion": "stretches Bi–S"}, {"frequency_cm-1": 262, "symmetry": "A1 (∥ c)", "relative_intensity": 7, "raman_active": true, "kinetic_energy": "S 88%", "motion": "stretches Bi–S"}, {"frequency_cm-1": 280, "symmetry": "B2 (∥ b)", "relative_intensity": 0, "raman_active": true, "kinetic_energy": "S 91%", "motion": "stretches Bi–S"}]}, "ground_state": {"method": "r²SCAN+rVV10", "program": "dft", "energy_above_hull_meV_per_atom": 11, "magnetic_order": "none"}, "notes_on_the_results": {"notes": ["The Born charges, as means over directions and each element's atoms, are 5.22 for Bi, −3.30 for Se and −3.66 for S. A line's dipole needn't follow from the mean Born charges, since their principal values run from 3.03 to 7.74 for Bi, from −4.58 to −1.72 for Se and from −4.94 to −2.02 for S.", "The lowest vibration at Γ, at 17 cm⁻¹, is too near zero to tell whether the crystal would distort."]}, "run_times": {"this_property": ["r²SCAN+rVV10 finite-difference Γ-point phonons with their ground state (20 atoms, 40 k-points): 4.7 min on 16 vCPUs (AMD EPYC).", "r²SCAN DFPT permittivity and Born charges with their ground state (20 atoms, 40 k-points, further k-points of its own for the field's response): 3.5 min on 16 vCPUs (AMD EPYC).", "Together these used 2.2 vCPU-hours."]}}